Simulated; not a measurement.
{"formula": "LiPtCl4", "space_group": "C2/c", "property": "Bader charges", "method": {"name": "r²SCAN+rVV10, with Bader's analysis of the density", "program": "our DFT code", "known_error": "In our tests on over 100 crystals, our DFT code's and VASP's mean charges of an element differed by 0.01 e in the median, and by about 0.3 e at most, in perchlorates, where our DFT code's match a calculation with all the electrons."}, "notes": ["Sites are numbered by element in the order of the structure's list, and are given only where an element's atoms differ by 0.05 e or more.", "A Bader charge is not an oxidation state: in a salt it's usually smaller, and in an alloy it also counts how the atoms share the space.", "Our own script averages the atoms' charges, and gives any maximum of the density on a bond between two like atoms of a non-metal or metalloid to those atoms.", "The values leave out spin–orbit coupling.", "The remaining notes are on the crystal's structure and ground state.", "Without a U, the gap in r²SCAN+rVV10 of a compound with moments on an open d shell can be several times too narrow.", "The magnetic orders were compared without spin–orbit coupling, which is strong on Pt, and can change which is lowest.", "r²SCAN+rVV10 can choose the wrong magnetic order, or give one to a crystal that really has none."], "values": {"mean_charges_e": {"Li": 0.91, "Pt": 0.91, "Cl": -0.46}, "charges_of_unlike_sites_e": {"Cl1": -0.52, "Cl2": -0.39}, "mean_basin_volumes_Å3": {"Li": 3.5, "Pt": 16.1, "Cl": 26.9}}, "structure": {"cell": {"a": 15.126, "b": 3.671, "c": 12.297, "beta": 131.73}, "sites": [["Li", "4e", 0, 0.4866, 0.25], ["Pt", "4a", 0, 0, 0], ["Cl", "8f", 0.1171, 0.0121, 0.9398], ["Cl", "8f", 0.1217, 0.4394, 0.179]], "relaxed_in": "r²SCAN+rVV10", "starting_structure": "a calculated one from the Alexandria database"}, "ground_state": {"method": "r²SCAN+rVV10", "program": "our DFT code", "energy_above_hull_meV_per_atom": 68, "magnetic_order": "antiferromagnetic"}, "run_times": {"this_property": ["Our DFT code, r²SCAN+rVV10 single point with Bader charges (48 atoms, 48 k-points, spin-polarised): 5.7 min on 16 vCPUs (Intel Xeon)."]}}